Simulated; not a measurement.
{"formula": "Nb6FeAl", "space_group": "Pm-3", "property": "magnetic moments under pressure", "method": {"name": "r²SCAN, from cells of slightly less and more volume with the shape and atoms relaxed, at 0 K", "program": "dft", "known_error": "In our tests of r²SCAN on three strongly magnetic metals, the net moment's fall with pressure was within 12% of the measured one in two of them, but three times too small in YFe₂, and in 29 crystals whose d ln m/d ln V was 1 or more, another meta-GGA found no magnetic order in half, and typically differed by a factor of two in the rest."}, "notes": ["The remaining notes are on the crystal's structure and ground state.", "r²SCAN puts the magnetic metals Cr, Fe and Co too low in energy beside many of their compounds, so one that has been made can seem unstable, most of all where that element is among its competing phases.", "r²SCAN can give a metal moments that are too large, or that the real one lacks, and can choose the wrong order."], "structure": {"cell": {"a": 5.14}, "sites": [["Nb", "6f", 0.2437, 0, 0.5], ["Fe", "1a", 0, 0, 0], ["Al", "1b", 0.5, 0.5, 0.5]], "relaxed_in": "r²SCAN", "starting_structure": "a calculated one from the Alexandria database"}, "values": {"log_moment_slope_with_log_volume": 1.87, "hydrostatic_bulk_modulus_GPa": 169}, "ground_state": {"method": "r²SCAN", "program": "dft", "energy_above_hull_meV_per_atom": 27, "magnetic_order": "antiferromagnetic"}, "notes_on_the_results": {"notes": ["With 2% less and more volume (steps of 0.02 in ln V), and the shape and atoms relaxed, in the same magnetic order, the pressure changes by +3.51 and −3.24 GPa, which is a bulk modulus of 169 GPa.", "The integral of the spin density's size, which is 0.40 μB per atom, changes by −3.85% when squeezed and by +3.61% when stretched, so d ln m/d ln V is 1.87."]}, "run_times": {"this_property": ["r²SCAN relaxation in a fixed cell, 3 runs (16 atoms, 7×7×7 k-mesh, spin-polarised, 3 steps): 18 to 22 s each on 16 vCPUs (AMD EPYC), summing to 60 s."]}}